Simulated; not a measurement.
{"formula": "CaAuAl6", "space_group": "P4/mmm", "property": "Bader charges", "method": {"name": "r²SCAN, with Bader's analysis of an all-electron density by linearised augmented plane waves (LAPW), on the structure that was relaxed by PAW", "program": "The DFT code, after a first analysis in the DFT code", "known_error": "LAPW is used since a first analysis by PAW showed a very flat density between the atoms. There a small change of the density can create, remove or multiply the electrons outside the atoms, and the DFT code warns that even a small error or strain can change an atom's charge by over 1 e. We give no figure for LAPW's own error, and these values are for one functional, one volume and one k-mesh, and for its default basis. A larger basis can still change or remove a faint maximum."}, "notes": ["Sites are numbered by element in the order of the structure's list, and are given only where an element's atoms differ by 0.05 e or more.", "A Bader charge is not an oxidation state: in a salt it's usually smaller, and in an alloy it also counts how the atoms share the space.", "Our own script averages the atoms' charges, and gives any maximum of the density on a bond between two like atoms of a non-metal or metalloid to those atoms.", "Electrons between the atoms, as in an electride, count as an atom's unless the density has a maximum there.", "The values leave out spin–orbit coupling."], "structure": {"cell": {"a": 4.25, "c": 8.749}, "sites": [["Ca", "1a", 0, 0, 0], ["Au", "1b", 0, 0, 0.5], ["Al", "2h", 0.5, 0.5, 0.1465], ["Al", "4i", 0, 0.5, 0.3272]], "relaxed_in": "r²SCAN", "starting_structure": "a calculated one from the Alexandria database"}, "values": {"mean_charges_e": {"Ca": 1.36, "Au": -3.76, "Al": 0.49}, "charges_of_unlike_sites_e": {"Al1": -0.68, "Al2": 1.08}, "mean_basin_volumes_Å3": {"Ca": 14.9, "Au": 38.4, "Al": 16.8}, "electrons_outside_the_atoms_per_formula_unit": 0.57}, "ground_state": {"method": "r²SCAN", "program": "dft", "energy_above_hull_meV_per_atom": 18, "magnetic_order": "none"}, "notes_on_the_results": {"notes": ["The density has maxima away from the nuclei, whose 0.57 electrons per formula unit belong to no atom.", "The cell's one such maximum is faint: on the way to a nearby nucleus the density falls by only 0.34%. The charges of a formula unit's atoms add up to the electrons outside the atoms, and so depend on it too.", "All the electrons outside the atoms lie on bonds between two Al atoms. It's only by convention that they count as no atom's, since our script would give such a maximum between two Si atoms to those atoms.", "Without the faint maxima, the charge of one of Al's sites would be about 0.29 e lower, by a rough estimate that shares each maximum equally among its nearest atoms.", "No other run in this record confirms LAPW's figures.", "The basins leave out 2% of the cell, where the density is under 0.001 electrons per bohr³ or belongs to no atom."]}, "run_times": {"this_property": ["r²SCAN single point with Bader charges (8 atoms, 512 k-points): 21 s on 4 vCPUs (Intel Xeon).", "r²SCAN all-electron LAPW single point with Bader charges (8 atoms, 512 k-points): 2.4 min on 4 vCPUs (Intel Xeon).", "Together these used 11 vCPU-minutes."]}}